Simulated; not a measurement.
{"formula": "Ba2SbO2SI", "space_group": "P2_1/m", "property": "refractive index and optical absorption", "method": {"name": "r²SCAN+rVV10 by independent particles, moved to HSE06's gap, without excitons, local fields, phonons or spin–orbit coupling", "program": "dft", "known_error": "In our tests on 54 crystals with direct gaps over 1.2 eV, it missed the refractive index measured below the gap by 3% on average, while Abbe numbers were about a quarter too high, and absorption near the edge was often only half the measured."}, "notes": ["Local fields, which are strong in a molecule or a molecular ion, would lower the index most along its bonds, and can halve the birefringence. If p, d or f levels of Sb and I form a band edge, spin–orbit coupling mixes them, which can brighten a weak or forbidden transition, though not one that parity forbids, and can shrink the spread between polarisations.", "The onsets share the error of HSE06's gap. In our tests on 150 semiconductors to which it gave 1 to 4 eV, HSE06 missed the measured gap by 0.3 eV on average, and was up to about 1 eV too narrow in ionic ones.", "Coordinates of k are in the reciprocal axes of the conventional cell.", "The remaining notes are on the crystal's structure and ground state.", "The gap in r²SCAN+rVV10 is typically 20 to 30% too narrow, by our tests."], "caution": "Some of these results are doubtful; see the notes after them.", "values": {"refractive_index_at_long_wavelengths": 2.1, "electronic_permittivity": 4.42, "refractive_index_at_589_nm": 2.18, "refractive_index_at_589_nm_by_polarisation": {"at 32° from a": 2.08, "along b": 2.15, "at 35° from c": 2.31}, "birefringence_at_long_wavelengths": 0.19, "birefringence_at_589_nm": 0.23, "abbe_number": 19, "onset_of_direct_absorption_at_1_per_μm_eV": 3.89, "onset_above_band_gap_eV": 0.4, "onset_of_direct_absorption_at_10_per_μm_eV": 4.35, "direct_absorption_at_589_nm_per_μm": 0, "efficiency_of_an_ideal_solar_cell_0.5_μm_thick_by_direct_absorption_percent": 0.2}, "structure": {"cell": {"a": 7.739, "b": 6.052, "c": 8.004, "beta": 92.65}, "sites": [["Ba", "2e", 0.0814, 0.25, 0.3423], ["Ba", "2e", 0.3342, 0.25, 0.8215], ["Sb", "2e", 0.6367, 0.25, 0.4666], ["O", "4f", 0.2041, 0.5121, 0.5838], ["S", "2e", 0.4716, 0.25, 0.2012], ["I", "2e", 0.8656, 0.25, 0.8992]], "relaxed_in": "r²SCAN+rVV10", "starting_structure": "a calculated one from the Open Quantum Materials Database"}, "ground_state": {"method": "r²SCAN+rVV10", "program": "dft", "energy_above_hull_meV_per_atom": 0, "magnetic_order": "none"}, "notes_on_the_results": {"notes": ["Every transition is moved up by 0.60 eV, which makes the least direct gap 3.68 eV, as in HSE06. The band gap in HSE06 is 3.48 eV, and without phonons nothing is absorbed between the two.", "The transition across r²SCAN+rVV10's least direct gap, at a point near k = (0.21, 0, −0.11), is weak: its Kane energy 2|p|²/m is 0.02 eV, as a mean over polarisations. The first transition at that point whose mean Kane energy is 1 eV or more lies 1.32 eV higher.", "Some polarisation reaches 1 per μm at 3.87 eV, and at 4.06 eV all of them do, a spread of 0.19 eV. The first polarisation lies at 30° from c and the last at 27° from a, 90° apart.", "Up to 11 eV, the mean ε₂, smoothed by 0.1 eV, has peaks of 5.1 at 5.2 eV and 6.6 at 6.8 eV.", "Spin–orbit coupling, which is left out, narrows the least direct gap by 0.07 eV, and may move the onsets by as much."]}, "run_times": {"this_property": ["HSE06 single point with band energies (14 atoms, 36 k-points, bands at 8 k-points): 22 s on 16 vCPUs (AMD EPYC).", "r²SCAN+rVV10 single point with independent-particle optics (14 atoms, 48 k-points, 24-point k-mesh for the optics, 158 bands, k·p interpolation between the k-points): 1.9 min on 4 vCPUs (Intel Xeon).", "r²SCAN+rVV10 single point with independent-particle optics (14 atoms, 48 k-points, 1 k-point for the optics, 50 empty bands): 61 s on 4 vCPUs (Intel Xeon).", "Together these used 18 vCPU-minutes."]}}